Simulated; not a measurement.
{"formula": "Mg2Ga2Te5", "space_group": "P-3m1", "property": "dielectric response", "method": {"name": "r²SCAN perturbation theory for the field, and r²SCAN+rVV10 finite displacements for the vibrations, at 0 K", "program": "dft", "known_error": "In our tests against measurements, in r²SCAN, electronic permittivities of main-group and closed-shell compounds were typically 4% too high (65 crystals), and static ones under 20 were 4% off (85, mostly measured at room temperature)."}, "notes": ["In our tests on crystals that have gaps under 1.5 eV and no Pb or Bi, the electronic permittivity was up to 40% off.", "The indices and the reflectance, at normal incidence, hold well below the gap and above the vibrations, and the polarisability is by Clausius and Mossotti's relation. A single permittivity is a mean over directions, and the single index and the reflectance follow from the mean electronic permittivity. The principal indices are listed lowest first, and the birefringence is their spread.", "Tensors have x along a and y in the plane of a and b, and a Born tensor is that of the atom at its site's listed position, with a row for each direction of the field. An element's sites are numbered in the structure's order.", "The listed frequencies are harmonic, at Γ and transverse, with each degenerate set given once. Stability away from Γ wasn't calculated.", "The remaining notes are on the crystal's structure and ground state.", "The ground state's two gaps alone don't show whether spin–orbit coupling has inverted the bands.", "With spin–orbit coupling a gap in r²SCAN+rVV10 is usually too narrow, unless the bands are inverted, so it needn't be nearer the real one than the gap without."], "caution": "Some of these results are doubtful; see the notes after them.", "values": {"static_permittivity": 13.6, "electronic_permittivity": 8.42, "ionic_permittivity": 5.2, "refractive_index": 2.9, "principal_refractive_indices": [2.886, 2.886, 2.934], "birefringence": 0.048, "reflectance_below_the_gap": 0.238, "electronic_polarisability_Å3_per_formula_unit": 45.4, "static_permittivity_tensor": [[15.0, 0, 0], [0, 15.0, 0], [0, 0, 10.9]], "electronic_permittivity_tensor": [[8.33, 0, 0], [0, 8.33, 0], [0, 0, 8.61]], "born_charges_e": [{"site": "Mg", "mean": 2.42, "tensor": [[2.54, 0, 0], [0, 2.54, 0], [0, 0, 2.19]]}, {"site": "Ga", "mean": 2.4, "tensor": [[2.65, 0, 0], [0, 2.65, 0], [0, 0, 1.91]]}, {"site": "Te1", "mean": -2.78, "tensor": [[-2.91, 0, 0], [0, -2.91, 0], [0, 0, -2.52]]}, {"site": "Te2", "mean": -1.88, "tensor": [[-2.41, 0, 0], [0, -2.41, 0], [0, 0, -0.8]]}, {"site": "Te3", "mean": -1.56, "tensor": [[-1.32, 0, 0], [0, -1.32, 0], [0, 0, -2.04]]}], "infrared_active_frequencies_cm-1": [32, 60, 94, 140, 162, 204, 230, 259], "permittivity_that_each_adds": [0.03, 1.39, 0.02, 0.05, 1.16, 1.86, 0.66, 0.03], "other_optical_frequencies_cm-1": [27, 47, 52, 135, 162, 213, 261, 272], "highest_polar_longitudinal_frequency_cm-1": 264}, "structure": {"cell": {"a": 4.216, "c": 17.342}, "sites": [["Mg", "2d", "1/3", "2/3", 0.1], ["Ga", "2d", "1/3", "2/3", 0.6683], ["Te", "1a", 0, 0, 0], ["Te", "2d", "1/3", "2/3", 0.3998], ["Te", "2d", "1/3", "2/3", 0.814]], "relaxed_in": "r²SCAN+rVV10", "starting_structure": "a calculated one, made by putting other elements into a structure from the Materials Project or the Crystallography Open Database and relaxing it with the learned potential PET-OMat"}, "ground_state": {"method": "r²SCAN+rVV10", "program": "dft", "energy_above_hull_meV_per_atom": 26, "magnetic_order": "none"}, "notes_on_the_results": {"notes": ["The least direct gap is only 0.45 eV in r²SCAN+rVV10, whose gaps are usually too narrow, so the electronic permittivity and the figures that grow with it may be too large. In our tests r²SCAN's ε∞ was 7% above measurement in GaAs, but 29% in Cu₂O, whose band edge has d states.", "Of the 5.20 that the ions add to the mean permittivity, 1.86 comes from the vibration at 204 cm⁻¹ (kinetic energy 86% Mg and 14% Te), 1.39 from that at 60 cm⁻¹ (99% Te) and 1.16 from that at 162 cm⁻¹ (64% Ga and 35% Te). The polar vibrations' mean frequency, weighted by what each adds and taken over inverse squares, is 103 cm⁻¹. That leaves out those under 60 cm⁻¹, which together add only 0.03.", "The lowest optical vibration's kinetic energy is 67% Te and 33% Ga, and the highest one's 81% Mg and 12% Te.", "Spin–orbit coupling more than halves the gap in r²SCAN+rVV10, so these values, which leave it out, may be far off.", "The structure's symmetry forbids piezoelectricity.", "The remaining notes are on the crystal's structure and ground state.", "In r²SCAN+rVV10, a gap as narrow as this crystal's is often half the real one, or less."]}, "run_times": {"this_property": ["r²SCAN+rVV10 finite-difference Γ-point phonons with their ground state (9 atoms, 225 k-points): 7.5 min on 4 vCPUs (Intel Xeon Platinum 8488C).", "r²SCAN DFPT permittivity and Born charges with their ground state (9 atoms, 225 k-points, further k-points of its own for the field's response): 2.6 min on 4 vCPUs (Intel Xeon Platinum 8488C).", "Together these used 40 vCPU-minutes."]}}